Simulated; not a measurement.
{"formula": "AuGe", "space_group": "Fddd", "property": "electric field gradients and quadrupole couplings", "method": {"name": "r²SCAN", "program": "dft", "known_error": "These runs use's own PAW data, which differ from the ground state's."}, "notes": ["The gradients are for atoms at rest. Vzz is the tensor's principal value of largest size. A coupling is the size of eQVzz/h, for the isotope's tabulated quadrupole moment Q (Stone, IAEA, INDC(NDS)-0833, 2021).", "Spin–orbit coupling is left out, which can move the gradients at and beside Au. In our tests it moved some heavy elements' by next to nothing, and Bi's in Bi₂Se₃ by over half."], "caution": "Some of these results are doubtful; see the notes after them.", "structure": {"origin_choice": 2, "cell": {"a": 6.91, "b": 8.06, "c": 10.905}, "sites": [["Au", "16e", 0.3376, 0.125, 0.125], ["Ge", "16f", 0.125, 0.4106, 0.125]], "relaxed_in": "r²SCAN", "starting_structure": "a calculated one from the Alexandria database"}, "values": {"sites": {"Au": {"Vzz_1e21_V_per_m2": 9.35, "asymmetry": 0.1, "Vzz_axis": "at 75° to its shortest bond (to Ge)", "isotope": "197Au", "quadrupole_coupling_size_MHz": 124, "highest_NQR_line_MHz": 62.0}, "Ge": {"Vzz_1e21_V_per_m2": 3.97, "asymmetry": 0.37, "isotope": "73Ge", "quadrupole_coupling_size_MHz": 18.8, "highest_NQR_line_MHz": 3.1}}}, "ground_state": {"method": "r²SCAN", "program": "dft", "energy_above_hull_meV_per_atom": 140, "magnetic_order": "none"}, "notes_on_the_results": {"notes": ["Among the atoms of Au, Vzz lies along 2 different directions.", "By Löwdin's projections in the DFT code, Au's d orbitals hold 9.55 electrons, and dxy + dx²−y² − (dxz + dyz)/2 − dz² is −0.03, with z along the axis of Vzz. These counts move charge from anions to cations, so they compare only between sites with like neighbours, and to about 0.03 electron. A positive imbalance makes Vzz more positive, but uneven p orbitals, which aren't counted, often outweigh it.", "The gradient at Au is less sure than the known error says. Those of linear gold(I) were 11 to 38% too small, and those of square-planar gold(III) up to 1.9 mm/s off, most of all where the measured one is near zero.", "At Ge, a coarser mesh of k-points may change the gradient by up to a quarter, or by 0.04 × 10²¹ V/m² where it is small.", "The remaining notes are on the crystal's structure and ground state.", "Another structure of this formula, one built by analogy with a form of AuSn, in space group P6_3/mmc, lies 23 meV per atom below the crystal."]}, "run_times": {"this_property": ["r²SCAN single point with electric field gradients (8 atoms, 2,880 k-points): 4.8 min on 4 vCPUs (Intel Xeon).", "r²SCAN single point with electric field gradients on a coarser k-mesh as a check (8 atoms, 1,200 k-points): 59 s on 4 vCPUs (Intel Xeon).", "r²SCAN single point (8 atoms, 588 k-points): 30 s on 4 vCPUs (Intel Xeon).", "Together these used 25 vCPU-minutes."]}}